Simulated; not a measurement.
{"formula": "SrAgScSe3", "space_group": "Pnma", "property": "point defect", "of": {"defect": "Se vacancy", "site": ["Se", "4c", 0.1181, 0.25, 0.8651]}, "method": {"name": "HSE06 supercell at one k-point, with the atoms held where r²SCAN left them after a search in PBEsol, and corrected for its size", "program": "VASP 6.6.1, with our DFT code for the band gap and the permittivities, and pydefect 0.10.1 for the correction", "known_error": "Seven anion vacancies' levels were 0.5 eV from measured ones on average."}, "notes": ["The remaining notes are on the crystal's structure and ground state.", "r²SCAN puts Cu's and Ag's filled d levels too high, so such a compound's gap is typically 0.6 to 1.1 eV too narrow, and can close."], "caution": "Some of these results are doubtful; see the notes after them.", "structure": {"cell": {"a": 13.66, "b": 4.068, "c": 10.499}, "sites": [["Ag", "4c", 0.0043, 0.25, 0.0917], ["Sr", "4c", 0.2692, 0.25, 0.5481], ["Sc", "4c", 0.4857, 0.25, 0.8328], ["Se", "4c", 0.1181, 0.25, 0.8651], ["Se", "4c", 0.1427, 0.25, 0.2622], ["Se", "4c", 0.4017, 0.25, 0.0657]], "relaxed_in": "r²SCAN", "starting_structure": "a calculated one from the Open Quantum Materials Database"}, "values": {"host_band_gap_eV": 1.7, "stable_charges": [2, 0], "further_charges_may_be_stable": true, "transition_levels": [{"charges": "+2/0", "above_valence_band_eV": 0.35, "below_conduction_band_eV": 1.35}]}, "ground_state": {"method": "r²SCAN", "program": "our DFT code", "energy_above_hull_meV_per_atom": 16, "magnetic_order": "none"}, "notes_on_the_results": {"notes": ["Charges from +2 to 0 were calculated, in a supercell of 72 atoms whose images lie 10.5 Å apart. There, at one mean-value k-point, away from Γ, VASP relaxed eight defect structures with PBEsol, and then, with r²SCAN, the best at each charge that the defect held. A relaxation stops, often at its first step in the second functional, once it is predicted to gain under 4 meV more in the first or 8 meV in the second, and that gain is counted. One that runs out of steps may have up to 50 meV left. The size correction (after Kumagai and Oba) uses a static permittivity taken as 14 to 20 by axis. In our DFT code's perturbation theory with r²SCAN a polar vibration is too near zero in frequency to fix the permittivity, and that vibration is taken as real and very soft. Of three sites it is on the one that is lowest at a charge of +2, by 0.17 and 0.32 eV in PBEsol. Its other charges were started only there, and on another site its levels may differ.", "VASP then ran HSE06 on three of the defect's structures and on the perfect cell, with the atoms held. Those are the states that were stable in r²SCAN or might become so, and the hybrid hasn't tested any other charge. The valence-band top is the perfect cell's highest level, moved by r²SCAN's step from its k-point to the true top, and the gap of 1.7 eV is HSE06's by our DFT code.", "As the Fermi level rises through the gap, the defect's charge goes from +2 to 0. (+2/0) lies 0.35 eV above the valence-band top and 1.35 eV below the conduction-band bottom. It takes more than one electron at once, but there the charge +1 lies 0.07 eV higher, so near that a negative U isn't shown. No negative state was found to be stable in the gap.", "Counting from the valence-band top, the study from r²SCAN's energies, in the same gap, has (+2/0) at 0.23 eV.", "At a charge of +2, its 3 nearest Ag (at first 2.67 to 2.84 Å away) move about 0.15 Å outwards, its nearest Sc (at first 2.75 Å away) moves about 0.4 Å outwards, and its 2 nearest Sr (at first 3.19 Å away) move about 0.25 Å outwards. At a charge of 0, its 3 nearest Ag (at first 2.67 to 2.84 Å away) move by up to 0.8 Å inwards, its nearest Sc (at first 2.75 Å away) moves about 0.25 Å outwards, and its 2 nearest Sr (at first 3.19 Å away) move about 0.15 Å outwards.", "No run was made at a negative charge, since the search stops where PBEsol shows no level of the defect's own for more electrons, so such a state isn't ruled out."]}, "run_times": {"this_property": ["Our DFT code, r²SCAN single point (24 atoms, 20 k-points): 30 s on 4 vCPUs (Intel Xeon).", "Our DFT code, HSE06 single point (24 atoms, 32 k-points): 5.2 min on 32 vCPUs (Intel Xeon).", "Our DFT code, r²SCAN single point with band energies (24 atoms, 63 k-points, bands at 4 k-points): 23 s on 16 vCPUs (Intel Xeon).", "Our DFT code, r²SCAN DFPT Γ-point phonons, permittivity and Born charges with their ground state (24 atoms, 48 k-points, further k-points of its own for the field's response): 8.2 min on 16 vCPUs (Intel Xeon).", "pydefect, finite-size charge corrections, 10 runs: 2 to 3 s each on 4 vCPUs (AMD EPYC), summing to 24 s.", "Its runs, timed or not, include those on the perfect crystal, and the semilocal search for the defect's structures."]}}